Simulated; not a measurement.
{"formula": "HoMn2", "space_group": "Fd-3m", "property": "Bader charges", "method": {"name": "r²SCAN, with Bader's analysis of the density", "program": "our DFT code", "known_error": "In our tests on ten compounds of lanthanides with 4f in the core, our DFT code's charge on the lanthanide was 0.03 to 0.08 e higher than VASP's, and no other element's differed by more."}, "notes": ["A Bader charge is not an oxidation state: in a salt it's usually smaller, and in an alloy it also counts how the atoms share the space.", "Our own script averages the atoms' charges, and gives any maximum of the density on a bond between two like atoms of a non-metal or metalloid to those atoms.", "Electrons between the atoms, as in an electride, count as an atom's unless the density has a maximum there.", "The remaining notes are on the crystal's structure and ground state.", "Ho is calculated as trivalent, with its 4f electrons held in the core, so their moment and levels are left out. Its PAW file is pslibrary's, regenerated with an added f projector that was set by agreement with VASP.", "r²SCAN can give a metal moments that are too large, or that the real one lacks, and can choose the wrong order.", "r²SCAN's large moments on Mn made several metals' volumes over 5% too large in our tests."], "caution": "The crystal's structure or ground state is in some doubt; see the notes after the results.", "values": {"mean_charges_e": {"Ho": 1.27, "Mn": -0.63}, "mean_basin_volumes_Å3": {"Ho": 18.2, "Mn": 20.4}}, "structure": {"origin_choice": 2, "cell": {"a": 7.783}, "sites": [["Ho", "8a", 0.125, 0.125, 0.125], ["Mn", "16d", 0.5, 0.5, 0.5]], "relaxed_in": "r²SCAN", "starting_structure": "a measured one from the Crystallography Open Database"}, "ground_state": {"method": "r²SCAN", "program": "our DFT code", "energy_above_hull_meV_per_atom": 0, "magnetic_order_without_4f_moments": "antiferromagnetic"}, "notes_on_the_results": {"notes": ["The remaining notes are on the crystal's structure and ground state.", "Its volume ends 14% larger than in the measured structure from which it began, which is beyond the usual error.", "In its magnetic order, a distortion strains the crystal by up to 0.8% and shifts atoms by up to 0.07 Å, which is averaged out in the structure that is given."]}, "run_times": {"this_property": ["Our DFT code, r²SCAN single point with Bader charges (12 atoms, 392 k-points, spin-polarised): 37 s on 16 vCPUs (AMD EPYC)."]}}